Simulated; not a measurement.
{"formula": "V6IrSi", "space_group": "Pm-3", "property": "orbital make-up of the electronic states", "method": {"name": "r²SCAN, with Löwdin's projections of the states", "program": "our DFT code", "known_error": "In our tests on 61 crystals, our DFT code and VASP agreed within 0.05 eV on a centre and 1 point on a share nine times in ten, but another choice of orbitals often changes a share by 10 to 60% of itself, and typically moves a centre by 0.1 eV, or by 0.3 for an early metal's d and 0.7 for a metal's p."}, "notes": ["Our DFT code projects the states on free atoms' orbitals, made orthogonal by Löwdin's method, and our own script averages over energy, so counts and shares are approximate.", "A shell's centre is the mean energy of the middle 80% of its filled states, over all its element's atoms, and its marks are the means around their 10% and 90% points. Its count includes its share of the bonds, so a formally empty shell has one too.", "Energies are from the Fermi level, and states are counted down to −12 eV, or −17 for V 3d and Si 3p. A shell may have gaps between its marks, so its centre is a mean and needn't be a level. Weight in a distant band can pull a mark far out, and the centre too.", "Densities of states are of both spins, and are converged to about 5%, except beside narrow peaks and in dips. Those at the Fermi level are averaged over about 0.1 eV, so beside a steep edge they take in its tail.", "The rest of the states lies in shells that aren't named, such as most elements' outer s, or in no orbital, as between the atoms. Most metals' empty p shells aren't projected on, so their neighbours' counts and shares take in part of that weight.", "These states are calculated without spin–orbit coupling, which would split Ir 5d."], "values": {"filled_shells": {"V 3d": {"electrons_per_atom": 4.0, "centre_eV": -1.87, "lower_mark_eV": -4.5, "upper_mark_eV": -0.5}, "Ir 5d": {"electrons_per_atom": 7.8, "centre_eV": -4.09, "lower_mark_eV": -5.0, "upper_mark_eV": -2.1}, "Si 3p": {"electrons_per_atom": 3.2, "centre_eV": -3.91, "lower_mark_eV": -5.6, "upper_mark_eV": -2.0}}, "states_at_the_fermi_level_per_eV_per_atom": 1.04, "mean_states_per_eV_per_atom_in_ranges_from_the_fermi_level": {"−1.5 to 0 eV": 1.11, "−0.3 to 0 eV": 0.79, "0 to 0.3 eV": 1.14, "0 to 1.5 eV": 0.85}, "shares_at_the_fermi_level_percent": {"V 3d": 81, "Ir 5d": 4, "Si 3p": 2, "the rest": 13}, "states_at_the_fermi_level_per_eV_per_atom_of_its_element": {"V 3d": 1.13, "Ir 5d": 0.34, "Si 3p": 0.17}}, "structure": {"cell": {"a": 4.72}, "sites": [["V", "6f", 0.2509, 0, 0.5], ["Ir", "1a", 0, 0, 0], ["Si", "1b", 0.5, 0.5, 0.5]], "relaxed_in": "r²SCAN", "starting_structure": "a calculated one, made by putting other elements into a structure from the Materials Project or the Crystallography Open Database and relaxing it with the learned potential PET-OMat"}, "ground_state": {"method": "r²SCAN", "program": "our DFT code", "energy_above_hull_meV_per_atom": 19, "magnetic_order": "none"}, "notes_on_the_results": {"notes": ["Within 1.5 eV of the Fermi level the density of states, per eV and atom and averaged over about 0.1 eV, is highest (1.99) at −1.15 eV. It stays above half of that from −1.93 to −0.78 eV, which reaches beyond those 1.5 eV. Within 1.5 eV of the Fermi level it is lowest (0.45) at +0.90 eV."]}, "run_times": {"this_property": ["Our DFT code, r²SCAN single point with density of states (8 atoms, 8×8×8 k-mesh, 14×14×14 k-mesh for the density of states): 26 s on 4 vCPUs (AMD EPYC)."]}}